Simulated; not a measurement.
{"film": "amorphous In–Ga oxide (In:Ga = 2:1)", "defect": "an oxygen vacancy", "method": "Plane-wave PAW DFT in VASP 6.6.1, with the potentials In_d, Ga_d_GW, Zn, O and H, at 450 eV, in a periodic amorphous cell of about 72 metal atoms, made self-consistent at the one k-point (¼, ¼, ¼). Each run begins with a rough one in PBEsol, which in a charged cell gives a BRMIX warning, as it starts from neutral atoms. Every run is a single point at a structure that r²SCAN relaxed in our DFT code, in a cell that a learned potential had quenched. A defect's structure is a minimum from a search about one site. It needn't be the lowest there, nor its charge the stable one. The cell has one defect for about 100 O, and a uniform background cancels any charge. Its O are matched to the perfect film's by the least movement, which also names any vacant site, and a distance from the defect is from the nearest of that site and its H. r²SCAN and LAK are meta-GGAs, and HSE06 is a screened hybrid. A hyperfine coupling, as ESR or ENDOR sees it, is between the cell's one unpaired electron and a nucleus, with the atoms at rest, scalar relativity and no spin–orbit coupling. It has an isotropic (Fermi contact) part and a dipolar one, and its principal values include both. The core's polarisation is included for O, and left out for the metals. The nuclear g-factors are 5.586 for ¹H, −0.758 for ¹⁷O, 1.231 for ¹¹⁵In, 1.344 for ⁶⁹Ga and 0.350 for ⁶⁷Zn, from PySCF's table. An atom's spin is that within its own sphere, so the atoms' spins add up to less than one, and H's small sphere holds only about 37% of a neutral H atom's. The spread is the share of the atoms over which the spin lies, by the participation ratio of their spins' sizes. The pattern's standard deviation is that in field of all the ESR lines together, resolved splittings included, from the couplings of all the cell's In, Ga and H, taken as those isotopes, over all directions, at a g of 2 and in a much greater field. It isn't one line's width, and where one nucleus gives most of it, ESR may see separate lines. In, Ga and Zn count as bonded to O within 2.65, 2.35 and 2.5 Å, and to H within 2.45, 2.2 and 2.25, and H to O within 1.3.", "film's_making": "The film is modelled by 8 cubic, periodic and stoichiometric cells of 180 atoms, with no surface and no hydrogen of their own. A learned potential cooled each from a melt, at 10 K/ps from 1,900 to 700 K, at no pressure. r²SCAN relaxed the cells to zero pressure, though a cube keeps a shear stress of about 1 GPa, and aged them: it put a vacancy (neutral, and +2) or a proton at each O, or a hydride beside each metal atom, relaxed, undid that and relaxed again, and kept any form that was over 0.04 eV lower with no O–O or metal–metal bond. A wider search can still find lower ones. A sputtered or ALD film isn't made so, and its structure may differ.", "known_errors": "Such a form is almost never the stable one, and many sites have none. Of about 2,100, 99% lay over the mean of the two neighbouring charges in HSE06, and a neutral H atom by 1.7 to 3.2 eV. In eight small radicals in r²SCAN, each element's largest principal values were on average within 3% of those of PySCF with all electrons. In another, whose spin lies in a p orbital of O, r²SCAN's isotropic part there was 50% too large, and HSE06's 4%. At a Zn with spin in its d shell, the core's term that is left out can exceed the isotropic coupling. In six defects' cells in r²SCAN, four k-points moved the largest isotropic coupling by at most 3%, though in three the gap closed, so a larger cell, which wasn't tried, might not hold the electron so. LAK's and HSE06's values are at r²SCAN's structure, and would differ at their own. No second code has repeated a film.", "lab_check": "Against the largest principal values at ten nuclei, of interstitial Zn in ZnSe, H in CaF₂, muonium in MgO and the radicals ZnH, GaO and InO, HSE06's median miss was 5%, with eight within 30%, which passes our bars of 15% and three quarters. r²SCAN's was 5%, and LAK's 6%. But the only Ga and In among them, in GaO and InO, were 46 and 68% too small in HSE06, 30 and 44% in r²SCAN, and 10 and 12% in LAK. We found no measured coupling of a vacancy, or in a film.", "series": "Hyperfine couplings: oxygen vacancies in amorphous In–Ga oxide (In:Ga = 2:1)", "cell": {"name": "cell 8, site 142", "atoms_with_no_defect": "In48 Ga24 O108", "side_Å": 13.11, "film's_density_g/cm³": 6.44}, "charge": "+1", "metals_about_the_vacant_site_in_the_perfect_film": "In2Ga", "atoms_within_4_Å_of_the_defect_or_described_below,_by_their_numbers_in_this_cell,_xyz_in_Å": "the vacant site: 0.00 0.00 0.00; Ga 67: 0.76 -1.37 0.94; In 20: -2.04 -0.72 -0.60; O 93: -1.61 1.41 -0.75; In 39: 0.40 2.09 -1.45; O 165: 1.99 -1.74 -0.42; O 115: -1.05 -1.19 -2.38; O 103: 1.00 -0.69 2.61; O 95: 1.44 0.50 -2.49; O 82: -2.44 -0.79 1.67; O 144: 0.88 2.52 1.65; In 42: 0.99 -1.54 -2.58; O 92: -0.13 -2.97 1.28; In 23: -1.27 2.90 1.12; O 149: 2.44 2.25 -0.70; Ga 66: 2.63 1.91 1.25; O 138: -2.19 -2.90 -0.05; O 162: 3.61 0.36 0.77; Ga 71: -1.92 -2.60 1.97; In 6: 0.62 1.37 3.51; O 106: -1.48 1.79 3.03; O 108: -0.32 3.87 -0.50; In 1: -2.96 2.24 -2.27; In 4: 0.75 -4.68 2.17", "about_this_form": ["In r²SCAN this form's highest filled level lies over the conduction edge or within 0.6 eV of it, so in a larger cell the band may take its electrons."], "electrons": "one more than O²⁻, OH⁻, H⁻ and H₂ need", "spin's_spread": {"r²SCAN": 0.056, "LAK": 0.05, "HSE06": 0.047}, "atom_with_the_most_spin_in_its_sphere": {"r²SCAN": "Ga 67", "LAK": "Ga 67", "HSE06": "Ga 67"}, "nuclei,_which_are_any_H_and_the_atoms_with_the_most_spin_or_contact_density": [{"nucleus": "⁶⁹Ga of atom 67", "neighbours": "O at 1.81, 1.86 and 1.87 Å; nearest metal Ga at 3.12 Å", "from_the_defect_Å": 1.83, "in_the_perfect_film": "O at 1.81, 1.84, 1.89 and 1.89 Å; nearest metal Ga at 3.22 Å", "moved_from_there_Å": 0.16, "spin_in_s,_p_and_d": {"r²SCAN": "0.069 0.082 0.012", "LAK": "0.073 0.083 0.012", "HSE06": "0.071 0.084 0.014"}, "isotropic_coupling_MHz": {"r²SCAN": 1338, "LAK": 1421, "HSE06": 1356}, "principal_values_MHz": {"r²SCAN": [1280, 1284, 1449], "LAK": [1357, 1360, 1544], "HSE06": [1297, 1301, 1471]}}, {"nucleus": "¹⁷O of atom 103", "neighbours_(and_how_many_O_each_metal_has)": "Ga at 1.81 Å (3 O), Ga at 2.08 Å (5 O), In at 2.28 Å (6 O), In at 2.62 Å (6 O)", "from_the_defect_Å": 2.88, "in_the_perfect_film": "Ga at 1.84 Å (4 O), Ga at 2.01 Å (5 O), In at 2.30 Å (6 O), In at 2.52 Å (6 O)", "moved_from_there_Å": 0.12, "spin_in_s,_p_and_d": {"r²SCAN": "0.004 0.051 0.000", "LAK": "0.005 0.057 0.000", "HSE06": "0.005 0.049 0.000"}, "isotropic_coupling_MHz": {"r²SCAN": -38.7, "LAK": -41.6, "HSE06": -37.6}, "principal_values_MHz": {"r²SCAN": [-28.1, -28.5, -59.5], "LAK": [-30.6, -31.0, -63.2], "HSE06": [-27.1, -27.8, -58.0]}}, {"nucleus": "¹¹⁵In of atom 20", "neighbours": "O at 2.09, 2.14, 2.18, 2.26 and 2.31 Å; nearest metal Ga at 3.18 Å", "from_the_defect_Å": 2.24, "in_the_perfect_film": "O at 2.12, 2.14, 2.15, 2.20, 2.29 and 2.40 Å; nearest metal Ga at 3.21 Å", "moved_from_there_Å": 0.14, "spin_in_s,_p_and_d": {"r²SCAN": "0.026 0.019 0.008", "LAK": "0.025 0.020 0.009", "HSE06": "0.032 0.021 0.009"}, "isotropic_coupling_MHz": {"r²SCAN": 795, "LAK": 696, "HSE06": 878}, "principal_values_MHz": {"r²SCAN": [768, 770, 848], "LAK": [665, 668, 754], "HSE06": [847, 850, 937]}}, {"nucleus": "¹⁷O of atom 165", "neighbours_(and_how_many_O_each_metal_has)": "Ga at 1.87 Å (3 O), Ga at 2.08 Å (6 O), In at 2.19 Å (5 O), In at 2.39 Å (6 O)", "from_the_defect_Å": 2.68, "in_the_perfect_film": "Ga at 1.89 Å (4 O), Ga at 1.99 Å (6 O), In at 2.14 Å (5 O), In at 2.42 Å (6 O)", "moved_from_there_Å": 0.14, "spin_in_s,_p_and_d": {"r²SCAN": "0.007 0.044 0.000", "LAK": "0.007 0.050 0.000", "HSE06": "0.008 0.042 0.000"}, "isotropic_coupling_MHz": {"r²SCAN": -67.1, "LAK": -69.2, "HSE06": -68.3}, "principal_values_MHz": {"r²SCAN": [-58.0, -58.3, -84.8], "LAK": [-59.8, -60.1, -87.7], "HSE06": [-59.2, -59.6, -86.1]}}, {"nucleus": "¹¹⁵In of atom 1", "neighbours": "O at 2.06, 2.12, 2.16, 2.19 and 2.20 Å; nearest metal Ga at 2.90 Å", "from_the_defect_Å": 4.35, "in_the_perfect_film": "O at 2.06, 2.07, 2.10, 2.14 and 2.25 Å; nearest metal Ga at 2.89 Å", "moved_from_there_Å": 0.13, "spin_in_s,_p_and_d": {"r²SCAN": "0.005 0.002 0.000", "LAK": "0.004 0.003 0.000", "HSE06": "0.005 0.002 0.000"}, "isotropic_coupling_MHz": {"r²SCAN": 144, "LAK": 119, "HSE06": 128}, "principal_values_MHz": {"r²SCAN": [141, 141, 149], "LAK": [116, 116, 124], "HSE06": [125, 125, 133]}}, {"nucleus": "¹¹⁵In of atom 4", "neighbours": "O at 2.00, 2.07, 2.12, 2.15, 2.34 and 2.45 Å; nearest metal In at 2.96 Å", "from_the_defect_Å": 5.21, "in_the_perfect_film": "O at 2.00, 2.08, 2.11, 2.14, 2.32 and 2.56 Å; nearest metal In at 2.98 Å", "moved_from_there_Å": 0.08, "spin_in_s,_p_and_d": {"r²SCAN": "0.004 0.002 0.001", "LAK": "0.003 0.002 0.001", "HSE06": "0.004 0.002 0.001"}, "isotropic_coupling_MHz": {"r²SCAN": 113, "LAK": 99, "HSE06": 105}, "principal_values_MHz": {"r²SCAN": [110, 111, 119], "LAK": [96, 96, 105], "HSE06": [102, 103, 111]}}], "ESR_pattern's_standard_deviation_mT": {"whole": {"r²SCAN": 101.5, "LAK": 93.9, "HSE06": 108.0}, "without_the_nucleus_that_adds_most": {"r²SCAN": 60.3, "LAK": 60.8, "HSE06": 59.4}}, "run_times": ["r²SCAN single point with spin, and hyperfine couplings, in VASP (179 atoms): 1,980 s on 16 vCPUs (Intel Xeon).", "LAK single point with spin, and hyperfine couplings, in VASP (179 atoms): 2,761 s on 16 vCPUs (Intel Xeon).", "HSE06 single point with spin, and hyperfine couplings, in VASP (179 atoms): 3,401 s on 32 vCPUs (AMD EPYC)."]}